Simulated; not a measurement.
{"step": "SiH4* → SiH3* + H*", "covered_by": "CH2CHCH2*, 7 in the cell, or 6.3 a nm²", "face": "CoSi₂(111)", "about": "Part of a network of reactions for the thermal atomic layer deposition of CoSi2 on itself. The slab was cut from the crystal at rev-vdW-DF2's lattice (a = 5.349 Å), and is 10.7 Å thick, with its lowest 50% of atoms held and Si outermost. In rev-vdW-DF2 it had the lowest surface energy of 18 endings of 9 low-index faces that aren't polar, each in its smallest cell, at chemical potentials midway between those of the film's equilibria with its two neighbouring solids. In rev-vdW-DF2's tests of this slab with Cl, CO and an adatom, a finer k-mesh than the energies' moved an energy of adsorption by up to 0.02 eV (1.6%), a wider cell (where the site was the same) by 0.01 eV (1.2%), and more held layers by 0.09 eV (7.5%), where the percentages are of those energies' mean size.", "method": "Plane-wave PAW DFT in our DFT code. rev-vdW-DF2 made the structures and vibrations, from starts that learned potentials proposed, and r²SCAN+rVV10, optB88-vdW and RPBE are single points on those structures. optB88-vdW is close kin to rev-vdW-DF2, so their agreement shows little. RPBE has no dispersion, so it binds large fragments too weakly, to the slab and to each other. A star marks what is adsorbed. Energies are electronic, with no zero-point energy unless they say so. PET-MAD ran with D3 dispersion. The slab is Co36Si72, with its lowest 54 atoms held, in a cell of 1.12 nm² by 30 Å, with a dipole correction. Its k-mesh is 2×2 shifted for structures and 3×3 shifted for energies, which are extrapolated from a Gaussian smearing of 0.2 eV. Each energy had a search for lower electronic states. rev-vdW-DF2's also tested for a magnet, and the other methods have spin only where it found one. In a bond or a structure the slab's atoms are marked (s) and the layer's (l), and z is from the slab's highest atom under the layer alone. Atoms count as bonded within 1.22 times the sum of their covalent radii plus 0.1 Å, and hollows of different stacking aren't told apart. Wavenumbers are with the slab held still, so by the reduced mass the stretch of a bond to one of its atoms is too low, by up to about half where that atom is much the lighter. The layer is held still too, so the stretch of a heavy atom's bond to one of its light atoms can be several times too low. The layer's copies are spectators, and whatever the equation names is added to them. Every structure has that same count, which stay whole on the slab but are arranged anew, and its energy is taken against the layer alone, as its own search arranged it, which needn't be the lowest way. What is added can squeeze the spectators into the rest of a small cell, which can cost more than on a wide face at this coverage. Only a metal atom that is added, bare or in a complex, may bond to spectators, and not if one of its ligands is their like. Any other bond to one counts as another species, and so as another step. Whether such a layer would form, or last at a process's temperature, isn't tested here. Each reactant and product is at its lowest found, in a cell of its own with the whole layer. But SiH4* was sought by landing the free molecule, so a lower form may lie behind a barrier. A path may pass through such a form, and the values still count from the given one.", "the_layer_alone_in_rev-vdW-DF2": {"copies_by_their_bonds": {"C to 1 Si": 5, "C to 1 Co; C to 1 Si (×2)": 2}, "it_rebuilds_the_face": "It moves atoms of the slab by up to about 0.9 Å."}, "search": "The learned potential PET-MAD began 18 scans and 40 guesses with the bonds half made, tried tops in 112 further arrangements of the spectators, and refined the lowest. DFT tried 3 of its lowest paths, and a lower one may exist. Moves between sites, of the spectators too, are taken to be faster than the step.", "known_errors": ["Against 15 barriers of small molecules on Ru, Rh, Ir and NiAl, derived from measurements (three are those of functionals that match molecular beams, one of them RPBE), the mean absolute error was 0.41 eV (46% of the mean size) in rev-vdW-DF2, 0.50 (55%) in r²SCAN+rVV10, 0.35 (39%) in optB88-vdW and 0.16 (18%) in RPBE. On average rev-vdW-DF2 put the 7 from the gas 0.56 eV (77%) too low, the 5 splittings on the surface 0.29 eV (31%) too low and the 3 recombinations 0.28 eV (22%) too high. In rev-vdW-DF2, 29 differences between them of over 0.2 eV (0.87 on average) were 58% off, and 86% had the right sign. So rev-vdW-DF2 missed our pass mark (0.2 eV and 25%, with differences under 50% off and 85% right in sign). RPBE met it. Trends between faces are barely tested. No measured case had a halogen, a precursor or a large ligand, or was on Mo or a silicide.", "That check is of clean faces. Among spectators only two values were checked, water's binding among O on Ru and CO's barrier to burning among O on Rh (with 0.44 of a layer, against the measured 0.5), and the mean absolute error was 0.18 eV (20% of the mean size) in rev-vdW-DF2, 0.33 (37%) in r²SCAN+rVV10, 0.18 (21%) in optB88-vdW and 0.27 (30%) in RPBE. These are too few for a pass.", "A lower arrangement may exist. A fragment that is no step's reactant has seldom had such a start.", "Of 161 random states and tops on covered faces, a search twice as long from another seed found one lower by over 0.1 eV for 29 (18%), by 1.12 eV at most, and only a higher one for 25. It found one for 1 of the 2 that had none.", "In 14 random cases with no spin in the narrower cells, VASP's r²SCAN+rVV10 gave the saddles' heights over their two ends within 0.008 eV of this program's on average (1.0% of their mean size), and 0.04 eV at worst."], "outcome": "The top is a saddle that was converged on DFT's forces, with a negative curvature along its mode. DFT relaxations from its two sides gave the structures before and after it. Those could stop at 0.05 eV/Å, so either may be a shelf and no true minimum.", "top_above_the_reactants_eV": {"covered": {"r²SCAN+rVV10": 2.46, "optB88-vdW": 2.31, "RPBE": 2.78}}, "top_above_the_free_molecule_eV": {"covered": {"r²SCAN+rVV10": 2.2, "optB88-vdW": 1.95, "RPBE": 2.89, "signs": "agree"}}, "top_above_the_products_eV": {"covered": {"r²SCAN+rVV10": 2.19, "optB88-vdW": 1.89}}, "reaction_energy_eV": {"covered": {"rev-vdW-DF2": 0.41, "r²SCAN+rVV10": 0.27, "optB88-vdW": 0.41, "RPBE": 0.85, "range": "0.58 eV, 120% of their mean size (0.14 eV without RPBE)", "signs": "agree"}, "clean": {"rev-vdW-DF2": -1.02, "r²SCAN+rVV10": -1.31, "optB88-vdW": -0.86, "RPBE": -0.82}}, "rates": {"about": "By transition-state theory, at kT/h over the highest in free energy of the top and the two sides, with no tunnelling, diffusion or count of equivalent paths. Where two fragments meet, a constant is per site, and is to be multiplied by both coverages. The adsorbate's atoms vibrate harmonically on a rigid slab, with imaginary modes and those under 50 cm⁻¹ raised to that, which understates the entropy of what is loosely bound. They leave out the layer's own vibrations and the entropy of its arrangements.", "°C": [200, 300, 400], "forward": {"rev-vdW-DF2_zero_point_change_to_the_top_eV": -0.09, "rev-vdW-DF2_prefactor_over_the_top_at_300_°C_per_s": "1.0e+11", "log10_rate_constant_per_s": {"rev-vdW-DF2": [-12.9, -8.8, -5.8], "r²SCAN+rVV10": [-14.2, -9.8, -6.7], "optB88-vdW": [-12.6, -8.5, -5.6], "RPBE": [-17.7, -12.7, -9.1], "range": [5.1, 4.2, 3.5], "range_without_RPBE": [1.6, 1.3, 1.1]}}, "backward": {"rev-vdW-DF2_zero_point_change_to_the_top_eV": -0.12, "rev-vdW-DF2_prefactor_over_the_top_at_300_°C_per_s": "3.6e+13", "log10_rate_constant_per_s": {"rev-vdW-DF2": [-5.8, -2.4, 0.0], "r²SCAN+rVV10": [-8.6, -4.7, -1.9], "optB88-vdW": [-5.4, -2.1, 0.3], "RPBE": [-5.9, -2.4, 0.0], "range": [3.2, 2.6, 2.2], "range_without_RPBE": [3.2, 2.6, 2.2]}}, "from_the_gas": {"about": "Of an ideal gas that is trapped at every collision, and then either leaves or takes this step, on 15 sites a nm². It assumes a free way to where the path begins, which may be a ready hole in the layer, so the real chance may be orders of magnitude lower.", "collisions_per_site_and_s_at_10_Pa": [14000.0, 13000.0, 12000.0], "log10_chance_per_collision_if_the_way_in_is_free": {"rev-vdW-DF2": [-24.2, -20.3, -17.5], "r²SCAN+rVV10": [-25.5, -21.4, -18.4], "optB88-vdW": [-22.8, -19.2, -16.6], "RPBE": [-32.9, -27.5, -23.6], "range": [10.1, 8.3, 7.0], "range_without_RPBE": [2.7, 2.2, 1.8]}}}, "in_rev-vdW-DF2": {"apart": {"SiH4*": "it lies clear of the slab", "H*": "H to 1 Co", "SiH3*": "Si to 1 Si"}, "along_the_path": {"before": {"eV_against_the_top_on_the_structures_mesh": -1.78, "parting_Si1–H5_Å": 1.49, "bonded": "it lies clear of the slab"}, "top": {"eV_against_the_top_on_the_structures_mesh": 0.0, "parting_Si1–H5_Å": 2.32, "bonded": "H to 1 Si"}, "after": {"eV_against_the_top_on_the_structures_mesh": -0.14, "parting_Si1–H5_Å": 3.39, "bonded": "H to 1 Si"}}, "at_the_top": {"bonds_to_the_slab_Å": {"H5–Si(s)": [1.63]}, "own_bonds_Å": {"Si1–H2": 1.5, "Si1–H3": 1.5, "Si1–H4": 1.5}, "bader_charge_e": -0.5, "bader_charges_e": {"Si1": 1.96, "H2": -0.65, "H3": -0.65, "H4": -0.64, "H5": -0.51}, "work_function_eV": {"the_layer_alone": 4.17, "with_it": 4.2}, "moment_of_the_cell_μB": 0.7, "wavenumbers_cm-1": "313i 93 111 183 296 319 579 707 729 902 915 1069 2096 2133 2148", "to_the_nearest_spectators_Å": ["H5–H(l) 1.81", "Si1–H(l) 2.47", "Si1–H(l) 2.61"], "structure_Å": "Si1 0.00 0.00 3.85; H2 1.07 -1.01 4.14; H3 0.45 1.32 4.40; H4 -1.26 -0.42 4.54; H5 -0.13 0.19 1.54; Si(s) 0.20 0.42 -0.03; H(l) -1.92 0.40 1.76; H(l) 1.72 0.30 2.10; H(l) -1.05 -1.50 1.98"}}, "notes": ["On the clean face, the Si–H distance is already 2.01 Å in the minimum before the saddle, which is past what counts as a bond. ", "The two faces' tops are bound in unlike ways, so their difference includes a change of path.", "Where a top lies below the reactants or the products, the barrier is only the rise to the higher of those.", "In RPBE the reactant lies above the free molecule at this structure, so barriers and rates from that state mean little there."], "doubts": ["Some of these results are doubtful; see the notes after them."], "notes_on_the_results": {"doubts": ["SiH4*, with the layer, moves an atom of the slab by about 0.93 Å, so it doesn't simply lie on the face as that was cut.", "H*, with the layer, moves an atom of the slab by about 0.91 Å, so it doesn't simply lie on the face as that was cut.", "SiH3*, with the layer, moves an atom of the slab by about 0.93 Å, so it doesn't simply lie on the face as that was cut.", "The top, with the layer, moves an atom of the slab by about 0.94 Å, so it doesn't simply lie on the face as that was cut.", "Past the top one product has yet to bond to the surface. DFT didn't follow the rest of the way, so the barrier may be too low."]}, "run_times": ["a search for a fragment's layers with the learned potential PET-MAD (196 atoms): 9,457 s on 16 vCPUs (AMD EPYC).", "anneals by molecular dynamics, and relaxations with a learned potential, and not DFT (164 atoms): 122 s on one shared H100.", "relaxations with a learned potential, and not DFT (164 atoms): 2 s on one shared H100.", "rev-vdW-DF2 relaxation of a slab in our DFT code, 5 runs (164 atoms): 166 to 777 s each on 16 vCPUs (AMD EPYC, Intel Xeon).", "rev-vdW-DF2 single point on a slab in our DFT code, with a search for lower electronic states, 3 runs (164 to 169 atoms): 62 to 668 s each on 16 vCPUs (AMD EPYC).", "a search for a fragment's poses with the learned potential PET-MAD (113 atoms): 238 s on 16 vCPUs (AMD EPYC).", "a search for a step's saddles with the learned potential PET-MAD, 2 runs (113 to 169 atoms): 2,460 to 8,547 s each on 16 vCPUs (AMD EPYC, Intel Xeon).", "a search for a fragment's poses among spectators with the learned potential PET-MAD (169 atoms): 1,807 s on 16 vCPUs (Intel Xeon).", "rev-vdW-DF2 search for a saddle and its ends in our DFT code, with the learned potential PET-MAD choosing the steps, 2 runs (169 atoms): 1,225 to 2,782 s each on 16 vCPUs (AMD EPYC, Intel Xeon).", "r²SCAN+rVV10 single point on a slab in our DFT code, with a search for lower electronic states (164 atoms): 289 s on 16 vCPUs (AMD EPYC).", "optB88-vdW single point on a slab in our DFT code, with a search for lower electronic states (164 atoms): 96 s on 16 vCPUs (AMD EPYC).", "RPBE single point on a slab in our DFT code, with a search for lower electronic states (164 atoms): 72 s on 16 vCPUs (AMD EPYC).", "r²SCAN+rVV10 single point on a slab in our DFT code, with a search for lower electronic states, 2 runs (169 atoms): 486 to 512 s each on 32 vCPUs (AMD EPYC, Intel Xeon).", "optB88-vdW single point on a slab in our DFT code, with a search for lower electronic states, 2 runs (169 atoms): 245 to 493 s each on 32 vCPUs (AMD EPYC, Intel Xeon).", "RPBE single point on a slab in our DFT code, with a search for lower electronic states, 2 runs (169 atoms): 255 to 319 s each on 32 vCPUs (Intel Xeon).", "rev-vdW-DF2 force constants of an adsorbate by finite differences in our DFT code, 2 runs (169 atoms): 705 to 1,735 s each on 16 vCPUs (AMD EPYC, Intel Xeon).", "rev-vdW-DF2 single point on a slab in our DFT code, with a search for lower electronic states (169 atoms): 344 s on 32 vCPUs (AMD EPYC)."]}